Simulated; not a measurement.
{"formula": "Tb6Dy3Tm2Th", "space_group": "C2/m", "property": "a calculation that gave no result", "of": {"calculation": "a search for hops corrected by DFT", "settings": {"ion": "Tb", "by": "interstitial", "directions": 1}}, "method": {"name": "a search for hops corrected by DFT, for the crystal as relaxed in r²SCAN", "program": "UPET 0.3.1, and our DFT code"}, "notes": ["The remaining notes are on the crystal's structure and ground state.", "Tb, Dy and Tm are calculated as trivalent, with their 4f electrons held in the core, so those moments and levels are left out. Their PAW files are pslibrary's, regenerated with an added f projector that was set by agreement with VASP."], "caution": "The crystal's structure or ground state is in some doubt; see the notes after the results.", "structure": {"cell": {"a": 6.142, "b": 10.653, "c": 11.822, "beta": 100.06}, "sites": [["Tb", "4i", 0.251, 0, 0.7476], ["Tb", "8j", 0.2487, 0.334, 0.748], ["Dy", "2a", 0, 0, 0], ["Dy", "4g", 0, 0.333, 0], ["Tm", "4h", 0, 0.1672, 0.5], ["Th", "2d", 0, 0.5, 0.5]], "relaxed_in": "r²SCAN", "starting_structure": "a calculated one from the Alexandria database"}, "ground_state": {"method": "r²SCAN", "program": "our DFT code", "energy_above_hull_meV_per_atom": 47, "magnetic_order_without_4f_moments": "antiferromagnetic"}, "notes_on_the_results": {"notes": ["No barrier is given for interstitial Tb, since a calculation of the supercell couldn't be completed. The search ran in the learned potential PET-OMat, in a supercell of 96 atoms that repeats every 12.3 Å, with the crystal's lattice held. The interstitial is neutral, since the crystal is a metal. As the potential relaxes it in this supercell, without DFT, the interstitial can rest in several forms. Form A is at (0.35, 0.34, 0.10), with 3 Dy at 2.85 to 2.91 Å and 3 Tb at 3.00 to 3.08 Å. Form B, which is 0.07 eV higher, is at (0.16, 0.03, 0.36), with 3 Tb at 2.82 to 2.97 Å, 1 Th at 2.94 Å and 2 Tm at 2.97 to 3.16 Å. Form C, which is 0.07 eV higher, is at (0.06, 0.34, 0.36), with 3 Tb at 2.82 to 2.97 Å, 1 Th at 2.95 Å and 2 Tm at 2.97 to 3.16 Å. Form D, which is 0.08 eV higher, is at (0.38, 0.00, 0.10), with 3 Dy at 2.88 Å and 3 Tb at 3.00 to 3.05 Å. In r²SCAN, form D is the lowest, and form A is 0.18 eV higher, form C is 0.31 eV higher and form B is 0.31 eV higher. Energies are counted from the interstitial's lowest form, and the potential's values, in the same supercell, are in brackets. Those values, all of the potential's other figures below and the lengths of the hops come from structures that the potential relaxed and DFT didn't. The potential's figures are counted from its own lowest form, which it puts 0.08 eV below the one that is lowest in r²SCAN. The interstitial's hops calculated in r²SCAN are one from form A to form C, in which 2 atoms move together, by 2.80 and 2.07 Å, with its saddle at 0.61 eV (0.19); one from form A to form C, in which 2 atoms move together, by 2.66 and 2.55 Å, at 0.62 eV (0.19). DFT's steps broke off before they had settled the form that is 0.18 eV higher and the saddle at 0.61 eV, so each of those energies is only the last step's, and is no result. For the form that is 0.18 eV higher, DFT's energy is that of a structure which the potential relaxed and DFT didn't. The potential's own energies, on structures that it relaxed and DFT didn't, give 0.19 eV in this supercell. Taken as they stand, DFT's give a path along a at 0.62 eV. That figure comes from a run that broke down, so it is no result. As the potential relaxes it, form B has equivalent places 0.6 Å apart, which the search counts as one. No saddle was sought for the step between them, so if the path needs that step, the barrier may be higher. In the supercell the potential has 0.19 eV for the saddle that limits its own easiest path, and on the same structures, with no atom moved, a second potential, MACE-MPA-0, has 0.33 eV.", "The remaining notes are on the crystal's structure and ground state.", "Only some starts reach its moments, and DFT often gives such a metal moments that the real one lacks, so this one's may not be real. In the real crystal, ordered 4f spins can induce such weak moments, and set their order.", "A further run with spin–orbit coupling ended with markedly other moments than the ground state's, which may or may not be the coupling's doing.", "Its lanthanide's own metal may have a lower magnetic order or stacking than we have counted, which could raise the energy above the hull slightly."]}, "run_times": {"this_calculation": ["The learned potential PET-OMat, relaxations and nudged elastic bands for an interstitial's hops, then single points of the smaller cell in MACE-MPA-0 (97 atoms, at least 20 paths, minima and saddles relaxed again with 289 atoms): 10 min on 16 vCPUs (Intel Xeon).", "The learned potential PET-OMat, finite-difference Hessian to precondition DFT's steps, 6 runs (97 atoms): 50 to 84 s each on 4 vCPUs (AMD EPYC), summing to 7.5 min.", "Our DFT code, r²SCAN single point, 11 runs (97 atoms, 24 k-points, spin-polarised): 44 min to 1.9 h each on 32 vCPUs, summing to 15 h.", "Our DFT code, r²SCAN single point, 3 runs (97 atoms, 24 k-points, spin-polarised): 61 to 91 min each on 16 vCPUs (Intel Xeon), summing to 3.7 h.", "Our DFT code, r²SCAN single point, unfinished (97 atoms, 24 k-points, spin-polarised): 5.0 h on 32 vCPUs (AMD EPYC).", "Our DFT code, r²SCAN single point, with its SCF unconverged, 2 runs (97 atoms, 24 k-points, spin-polarised): 3.0 to 7.6 h each on 32 vCPUs (Intel Xeon).", "Our DFT code, r²SCAN single point, out of memory (97 atoms, 24 k-points, spin-polarised): 2 s on 32 vCPUs (Intel Xeon).", "Together these used 1028 vCPU-hours."]}}